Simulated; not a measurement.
{"formula": "Mn2Pd3CuIn2", "space_group": "R3m", "property": "plasma frequency and Fermi velocity", "method": {"name": "r²SCAN", "program": "The DFT code and BoltzTraP2 26.3.1", "known_error": "In our tests on 28 metals, its plasma frequencies missed the measured ones by 13% in the median and were mostly too high, most of all in the magnets Fe and FeSn, at 1.7 and 2.6 times the measured."}, "notes": ["BoltzTraP2 interpolated the bands from 512 irreducible k-points. The sums over the Fermi surface are at 300 K, without spin–orbit coupling. The plasma frequency is Drude's, unscreened. All electrons are taken to have one mean free path λ, which isn't calculated. Correlations that make electrons heavier are left out.", "These are the figures of the magnetic order that is given, and can change much with that order.", "The remaining notes are on the crystal's structure and ground state.", "r²SCAN can give a metal moments that are too large, or that the real one lacks, and can choose the wrong order."], "values": {"plasma_frequency_eV": 6.12, "rms_fermi_velocity_1e5_m_per_s": 8.3, "resistivity_times_mean_free_path_1e-16_ohm_m2": 11.7, "lowest_plasma_frequency_eV": 5.55, "highest_plasma_frequency_eV": 6.39, "resistivity_times_mean_free_path_along_best_axis_1e-16_ohm_m2": 10.8, "resistivity_times_mean_free_path_along_worst_axis_1e-16_ohm_m2": 14.1, "spin_polarisation_of_current_percent": 46}, "structure": {"cell": {"a": 4.481, "c": 21.961}, "sites": [["Mn", "3a", 0, 0, 0], ["Mn", "3a", 0, 0, 0.4974], ["Pd", "3a", 0, 0, 0.1245], ["Pd", "3a", 0, 0, 0.6228], ["Pd", "3a", 0, 0, 0.8735], ["Cu", "3a", 0, 0, 0.3747], ["In", "3a", 0, 0, 0.2506], ["In", "3a", 0, 0, 0.7471]], "relaxed_in": "r²SCAN", "starting_structure": "a calculated one from the Materials Project"}, "ground_state": {"method": "r²SCAN", "program": "dft", "energy_above_hull_meV_per_atom": 33, "magnetic_order": "ferromagnetic"}, "notes_on_the_results": {"notes": ["The plasma frequency is 6.39 eV in the ab plane and 5.55 along c, with a root mean square of 6.12.", "The resistivity times λ is 10.8 × 10⁻¹⁶ Ω m² in the ab plane and 14.1 along c, with a harmonic mean of 11.7.", "The mean plasma frequency is 5.23 eV for the majority spin and 3.19 eV for the minority spin, which add in squares. In these sums the two spins have 0.15 and 0.18 states per eV and atom, with root-mean-square velocities of 10.4 and 5.88 × 10⁵ m/s. With one relaxation time, the current's spin polarisation is 46%, in favour of the majority spin."]}, "run_times": {"this_property": ["r²SCAN single point with band energies, 5 runs (8 atoms, 864 k-points, spin-polarised): from 20 s (bands at 88 k-points) to 50 s (bands at 320 k-points) on 16 vCPUs (AMD EPYC), summing to 3.0 min.", "BoltzTraP2, band interpolation and Boltzmann transport, 3 runs (8 atoms, 11 bands): from 22 s (88 irreducible k-points) to 29 s (512 irreducible k-points) on 4 vCPUs (AMD EPYC), summing to 78 s.", "Together these used 53 vCPU-minutes."]}}